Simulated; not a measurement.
{"step": "CH3CH2I* → CH3CHI* + H*", "covered_by": "tmm*, 3 in the cell, or 2.9 a nm²", "abbreviations": {"tmm": "trimethylenemethane, C4H6"}, "face": "Ru(0001)", "about": "Part of a network of reactions for the thermal atomic layer deposition of Ru on itself. The slab was cut from the crystal at rev-vdW-DF2's lattice (a = 2.711, c = 4.276 Å), and is 6.4 Å thick, with its lowest 50% of atoms held. In rev-vdW-DF2's tests of this slab with Cl, CO and an adatom, a finer k-mesh than the energies' moved an energy of adsorption by up to 0.01 eV (0.5%), a wider cell (where the site was the same) by 0.01 eV (0.6%), and more held layers by 0.07 eV (3.3%), where the percentages are of those energies' mean size.", "method": "Plane-wave PAW DFT in our DFT code. rev-vdW-DF2 made the structures and vibrations, from starts that learned potentials proposed, and r²SCAN+rVV10, optB88-vdW and RPBE are single points on those structures. optB88-vdW is close kin to rev-vdW-DF2, so their agreement shows little. RPBE has no dispersion, so it binds large fragments too weakly, to the slab and to each other. A star marks what is adsorbed. Energies are electronic, with no zero-point energy unless they say so. PET-MAD ran with D3 dispersion. The slab is Ru64, with its lowest 32 atoms held, in a cell of 1.02 nm² by 25 Å, with a dipole correction. Its k-mesh is 2×2 shifted for structures and 3×3 shifted for energies, which are extrapolated from a Gaussian smearing of 0.2 eV. Each energy had a search for lower electronic states. rev-vdW-DF2's also tested for a magnet, and the other methods have spin only where it found one. In a bond or a structure the slab's atoms are marked (s) and the layer's (l), and z is from the slab's highest atom under the layer alone. Atoms count as bonded within 1.22 times the sum of their covalent radii plus 0.1 Å, and hollows of different stacking aren't told apart. Wavenumbers are with the slab held still, so by the reduced mass the stretch of a bond to one of its atoms is too low, by up to about half where that atom is much the lighter. The layer is held still too, so the stretch of a heavy atom's bond to one of its light atoms can be several times too low. The layer's copies are spectators, and whatever the equation names is added to them. Every structure has that same count, which stay whole on the slab but are arranged anew, and its energy is taken against the layer alone, as its own search arranged it, which needn't be the lowest way. What is added can squeeze the spectators into the rest of a small cell, which can cost more than on a wide face at this coverage. Only a metal atom that is added, bare or in a complex, may bond to spectators, and not if one of its ligands is their like. Any other bond to one counts as another species, and so as another step. Whether such a layer would form, or last at a process's temperature, isn't tested here. Each reactant and product is at its lowest found, in a cell of its own with the whole layer.", "the_layer_alone_in_rev-vdW-DF2": {"copies_by_their_bonds": {"C to 1 Ru (×3)": 2, "C to 1 Ru (×4)": 1}}, "search": "The learned potential PET-MAD began 18 scans and 40 guesses with the bonds half made, tried tops in 80 further arrangements of the spectators, and refined the lowest. DFT tried 3 of its lowest paths, and a lower one may exist. Moves between sites, of the spectators too, are taken to be faster than the step.", "known_errors": ["Against 15 barriers of small molecules on Ru, Rh, Ir and NiAl, derived from measurements (three are those of functionals that match molecular beams, one of them RPBE), the mean absolute error was 0.41 eV (46% of the mean size) in rev-vdW-DF2, 0.50 (55%) in r²SCAN+rVV10, 0.35 (39%) in optB88-vdW and 0.16 (18%) in RPBE. On average rev-vdW-DF2 put the 7 from the gas 0.56 eV (77%) too low, the 5 splittings on the surface 0.29 eV (31%) too low and the 3 recombinations 0.28 eV (22%) too high. In rev-vdW-DF2, 29 differences between them of over 0.2 eV (0.87 on average) were 58% off, and 86% had the right sign. So rev-vdW-DF2 missed our pass mark (0.2 eV and 25%, with differences under 50% off and 85% right in sign). RPBE met it. Trends between faces are barely tested. No measured case had a halogen, a precursor or a large ligand, or was on Mo or a silicide.", "That check is of clean faces. Among spectators only two values were checked, water's binding among O on Ru and CO's barrier to burning among O on Rh (with 0.44 of a layer, against the measured 0.5), and the mean absolute error was 0.18 eV (20% of the mean size) in rev-vdW-DF2, 0.33 (37%) in r²SCAN+rVV10, 0.18 (21%) in optB88-vdW and 0.27 (30%) in RPBE. These are too few for a pass.", "A lower arrangement may exist. A fragment that is no step's reactant has seldom had such a start.", "Of 161 random states and tops on covered faces, a search twice as long from another seed found one lower by over 0.1 eV for 29 (18%), by 1.12 eV at most, and only a higher one for 25. It found one for 1 of the 2 that had none.", "In 14 random cases with no spin in the narrower cells, VASP's r²SCAN+rVV10 gave the saddles' heights over their two ends within 0.008 eV of this program's on average (1.0% of their mean size), and 0.04 eV at worst."], "outcome": "The top is a saddle that was converged on DFT's forces, with a negative curvature along its mode. DFT relaxations from its two sides gave the structures before and after it. Those could stop at 0.05 eV/Å, so either may be a shelf and no true minimum.", "top_above_the_reactants_eV": {"covered": {"rev-vdW-DF2": 1.36, "r²SCAN+rVV10": 1.18, "optB88-vdW": 1.7, "RPBE": 2.99, "range": "1.81 eV, 100% of their mean size (0.52 eV without RPBE)"}}, "top_above_the_free_molecule_eV": {"covered": {"rev-vdW-DF2": 1.0, "r²SCAN+rVV10": 0.78, "optB88-vdW": 1.23, "RPBE": 3.12, "range": "2.34 eV, 153% of their mean size (0.45 eV without RPBE)", "signs": "agree"}}, "top_above_the_products_eV": {"covered": {"rev-vdW-DF2": 1.03, "r²SCAN+rVV10": 1.15, "optB88-vdW": 1.06, "RPBE": 0.91, "range": "0.24 eV, 23% of their mean size (0.12 eV without RPBE)"}}, "reaction_energy_eV": {"covered": {"rev-vdW-DF2": 0.33, "r²SCAN+rVV10": 0.04, "optB88-vdW": 0.65, "RPBE": 2.08, "range": "2.04 eV, 263% of their mean size (0.61 eV without RPBE)", "signs": "agree"}}, "rates": {"about": "By transition-state theory, at kT/h over the highest in free energy of the top and the two sides, with no tunnelling, diffusion or count of equivalent paths. Where two fragments meet, a constant is per site, and is to be multiplied by both coverages. The adsorbate's atoms vibrate harmonically on a rigid slab, with imaginary modes and those under 50 cm⁻¹ raised to that, which understates the entropy of what is loosely bound. They leave out the layer's own vibrations and the entropy of its arrangements.", "°C": [200, 300, 400], "forward": {"rev-vdW-DF2_zero_point_change_to_the_top_eV": -0.17, "rev-vdW-DF2_prefactor_over_the_top_at_300_°C_per_s": "1.8e+11", "log10_rate_constant_per_s": {"rev-vdW-DF2": [-1.5, 0.8, 2.4], "r²SCAN+rVV10": [0.4, 2.3, 3.7], "optB88-vdW": [-5.1, -2.2, -0.2], "RPBE": [-18.8, -13.6, -9.8], "range": [19.2, 15.9, 13.5], "range_without_RPBE": [5.5, 4.5, 3.9]}}, "backward": {"rev-vdW-DF2_zero_point_change_to_the_top_eV": -0.03, "rev-vdW-DF2_prefactor_over_the_top_at_300_°C_per_s": "1.6e+13", "log10_rate_constant_per_s": {"rev-vdW-DF2": [2.4, 4.4, 5.7], "r²SCAN+rVV10": [1.2, 3.4, 4.9], "optB88-vdW": [2.2, 4.2, 5.6], "RPBE": [3.7, 5.5, 6.7], "range": [2.5, 2.1, 1.8], "range_without_RPBE": [1.2, 1.0, 0.8]}}, "from_the_gas": {"about": "Of an ideal gas that is trapped at every collision, and then either leaves or takes this step, on 15 sites a nm². It assumes a free way to where the path begins, which may be a ready hole in the layer, so the real chance may be orders of magnitude lower.", "collisions_per_site_and_s_at_10_Pa": [6500.0, 5900.0, 5400.0], "log10_chance_per_collision_if_the_way_in_is_free": {"rev-vdW-DF2": [-14.5, -12.7, -11.4], "r²SCAN+rVV10": [-12.1, -10.7, -9.7], "optB88-vdW": [-16.9, -14.7, -13.1], "RPBE": [-37.1, -31.3, -27.3], "range": [25.0, 20.6, 17.6], "range_without_RPBE": [4.8, 4.0, 3.4]}}}, "in_rev-vdW-DF2": {"apart": {"CH3CH2I*": "it lies clear of the slab", "CH3CHI*": "C to 1 Ru; I to 2 Ru", "H*": "H to 3 Ru"}, "along_the_path": {"before": {"eV_against_the_top_on_the_structures_mesh": -1.27, "parting_C5–H7_Å": 1.09, "bonded": "I to 2 Ru"}, "top": {"eV_against_the_top_on_the_structures_mesh": 0.0, "parting_C5–H7_Å": 1.56, "bonded": "C to 1 Ru; H to 1 Ru; I to 3 Ru"}, "after": {"eV_against_the_top_on_the_structures_mesh": -0.81, "parting_C5–H7_Å": 2.32, "bonded": "C to 1 Ru; H to 3 Ru; I to 3 Ru"}}, "at_the_top": {"bonds_to_the_slab_Å": {"C5–Ru(s)": [2.34], "H7–Ru(s)": [1.67], "I8–Ru(s)": [2.68, 2.69, 3.18]}, "own_bonds_Å": {"C1–H2": 1.1, "C1–H3": 1.1, "C1–H4": 1.1, "C1–C5": 1.52, "C5–H6": 1.1, "C5–I8": 2.22}, "bader_charge_e": -0.08, "bader_charges_e": {"C1": 0.03, "H2": 0.02, "H3": -0.01, "H4": 0.0, "C5": -0.29, "H6": 0.04, "H7": -0.02, "I8": 0.14}, "work_function_eV": {"the_layer_alone": 4.04, "with_it": 3.68}, "wavenumbers_cm-1": "1030i 76 85 110 120 225 274 322 358 419 539 885 910 971 1009 1178 1353 1427 1435 1802 2920 2971 3004 3013", "to_the_nearest_spectators_Å": ["H6–H(l) 1.95", "I8–H(l) 2.48", "I8–H(l) 2.81"], "structure_Å": "C1 0.00 0.00 3.71; H2 -0.90 0.59 3.96; H3 -0.28 -1.07 3.70; H4 0.72 0.15 4.53; C5 0.63 0.45 2.40; H6 0.99 1.48 2.49; H7 -0.22 -0.38 1.39; I8 2.50 -0.72 2.23; Ru(s) 0.29 0.52 0.08; Ru(s) 4.38 -1.82 -0.09; Ru(s) 3.03 0.50 -0.09; Ru(s) 1.67 -1.83 -0.07; H(l) 1.59 3.28 2.01; H(l) 4.87 -0.06 2.58; H(l) 2.41 -3.51 2.55"}}, "notes": ["CH3CH2I* is bound differently on the clean face (I to 3 Ru), so the two faces' values are of unlike states.", "The clean face's top is no saddle.", "Past the top further bonds part, to give CH3CH* + H* + I*, so the path doesn't end at the equation's products.", "In RPBE the reactant lies above the free molecule at this structure, so barriers and rates from that state mean little there."], "run_times": ["a search for a fragment's layers with the learned potential PET-MAD (124 atoms): 1,843 s on 16 vCPUs (AMD EPYC).", "anneals by molecular dynamics, and relaxations with a learned potential, and not DFT (94 atoms): 102 s on one shared H100.", "relaxations with a learned potential, and not DFT (94 atoms): 1 s on one shared H100.", "rev-vdW-DF2 relaxation of a slab in our DFT code, 4 runs (94 atoms): 94 to 155 s each on 16 vCPUs (AMD EPYC).", "rev-vdW-DF2 single point on a slab in our DFT code, with a search for lower electronic states, 3 runs (94 to 102 atoms): 31 to 292 s each on 16 vCPUs (AMD EPYC).", "a search for a fragment's poses with the learned potential PET-MAD (72 atoms): 176 s on 16 vCPUs (AMD EPYC).", "a search for a step's saddles with the learned potential PET-MAD, 2 runs (72 to 102 atoms): 2,106 to 2,262 s each on 16 vCPUs (AMD EPYC, Intel Xeon).", "a search for a fragment's poses among spectators with the learned potential PET-MAD (102 atoms): 589 s on 16 vCPUs (Intel Xeon).", "rev-vdW-DF2 search for a saddle and its ends in our DFT code, with the learned potential PET-MAD choosing the steps (102 atoms): 1,623 s on 16 vCPUs (Intel Xeon).", "r²SCAN+rVV10 single point on a slab in our DFT code, with a search for lower electronic states, 2 runs (94 to 102 atoms): 135 to 170 s each on 16 vCPUs (AMD EPYC).", "optB88-vdW single point on a slab in our DFT code, with a search for lower electronic states, 2 runs (94 to 102 atoms): 70 to 181 s each on 16 vCPUs (AMD EPYC, Intel Xeon).", "RPBE single point on a slab in our DFT code, with a search for lower electronic states, 2 runs (94 to 102 atoms): 39 to 49 s each on 16 vCPUs (AMD EPYC).", "rev-vdW-DF2 force constants of an adsorbate by finite differences in our DFT code, 2 runs (102 atoms): 426 to 618 s each on 16 vCPUs (AMD EPYC, Intel Xeon)."]}